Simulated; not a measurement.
{"formula": "Sn2P2Se6", "space_group": "P2_1/c", "property": "self-trapping of a carrier as a small polaron", "of": {"carrier": "hole"}, "method": {"name": "r²SCAN+rVV10 supercell at one k-point, searched from several distortions in PBEsol, with the carrier's self-interaction avoided by taking its energy from an orbital of the distorted, neutral cell and its forces from a run with a twentieth of it", "program": "VASP 6.6.1, with our DFT code for the permittivities", "known_error": "In 34 cases in oxides and halides, of which only three were free holes, it agreed with measurement on whether a carrier traps itself."}, "notes": ["A starting distortion around a single atom was calculated for Se and Sn, and for no other element. A lower state may have been missed, since the starting structures covered two of the three sites of Se.", "Only a few of the crystal's bonds and sites were distorted, so a trap elsewhere isn't ruled out.", "The values leave out spin–orbit coupling.", "The remaining notes are on the crystal's structure and ground state.", "The gap in r²SCAN+rVV10 is typically 20 to 30% too narrow, by our tests."], "caution": "Some of these results are doubtful; see the notes after them.", "structure": {"cell": {"a": 6.852, "b": 7.673, "c": 11.909, "beta": 124.36}, "sites": [["Sn", "4e", 0.2482, 0.128, 0.2891], ["P", "4e", 0.1224, 0.6062, 0.0673], ["Se", "4e", 0.1048, 0.1881, 0.9412], ["Se", "4e", 0.2912, 0.6985, 0.9646], ["Se", "4e", 0.3783, 0.0065, 0.7669]], "relaxed_in": "r²SCAN+rVV10", "starting_structure": "a measured one from the Crystallography Open Database"}, "values": {"trapping_energy_eV": 0.0}, "ground_state": {"method": "r²SCAN+rVV10", "program": "our DFT code", "energy_above_hull_meV_per_atom": 12, "magnetic_order": "none"}, "notes_on_the_results": {"notes": ["The supercell has 60 atoms, and its images lie 10.3 Å apart. In that cell, at one mean-value k-point, away from Γ, VASP relaxed six starting distortions with PBEsol, in which none bound the hole, and then the likeliest of them with r²SCAN+rVV10. In r²SCAN+rVV10, at that k-point, the undistorted cell's highest filled orbital is 68% on Se and 32% on Sn, counting only what lies within spheres about the atoms.", "No self-trapped hole was found. From the likeliest starting structure it spread too far to count as localised in both functionals, even when the forces that it exerts on the atoms were artificially increased. So the trapping energy is given as 0. A large polaron, wider than the cell, isn't ruled out.", "Another form of this crystal is 2 meV per atom lower, so this one may be unstable to a distortion that this supercell can't hold."]}, "run_times": {"this_property": ["Our DFT code, r²SCAN single point (20 atoms, 24 k-points): 20 s on 4 vCPUs (AMD EPYC).", "Our DFT code, r²SCAN single point (20 atoms, 72 k-points): 13 s on 16 vCPUs (AMD EPYC).", "Our DFT code, r²SCAN single point with band energies, 3 runs (20 atoms, 24 k-points): from 14 s (bands at 44 k-points) to 22 s (bands at 71 k-points) on 16 vCPUs (AMD EPYC), summing to 52 s.", "Our DFT code, r²SCAN DFPT Γ-point phonons, permittivity and Born charges with their ground state (20 atoms, 36 k-points, further k-points of its own for the field's response): 3.4 min on 16 vCPUs (AMD EPYC).", "Our DFT code, r²SCAN DFPT Γ-point phonons with their ground state (20 atoms, 120 k-points): 3.2 min on 16 vCPUs (AMD EPYC).", "pydefect, finite-size charge corrections: 3 s on 4 vCPUs (AMD EPYC)."]}}